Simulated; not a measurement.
{"formula": "ZnMnO2", "space_group": "I-42d", "property": "magnetic ground state among collinear orders", "method": {"name": "r²SCAN+U (U = 1.7 eV on Mn)", "program": "dft", "known_error": "On oxides and halides with a U in our tests, it told rightly whether a magnet has a net moment or is an antiferromagnet in 158 of 184, missed measured ordered moments by 0.3 μB on average, and gave an order to 10 of 11 that really have none. Its competing phases and elements may have used one too. Put on one zero, their energies agreed within 0.13 meV per atom in nine of ten, but about one magnetic run in fifty ended in another state."}, "notes": ["The moments are spins alone, and a site's is that within a sphere whose radius is about 0.4 of its atom's shortest bond.", "In our tests on oxides of divalent Mn or Ni, the gap in r²SCAN with a U was mostly too narrow, by up to 1.8 eV."], "caution": "Some of these results are doubtful; see the notes after them.", "structure": {"cell": {"a": 4.67, "c": 9.179}, "sites": [["Zn", "4a", 0, 0, 0], ["Mn", "4b", 0, 0, 0.5], ["O", "8d", 0.2356, 0.25, 0.125]], "relaxed_in": "r²SCAN+U (U = 1.7 eV on Mn)", "starting_structure": "a calculated one from the Open Quantum Materials Database"}, "values": {"magnetic_order": "antiferromagnetic", "kind_of_order_is_decided_in_this_method": true, "net_moment_μB_per_formula_unit": 0.0, "site_moments_μB": {"Mn": [4.01, -4.01]}, "list_of_orders": [{"order": "the ground state's order (spins opposed in all of the Mn–Mn pairs at 3.29 Å and none at 4.66 Å)", "energy_meV_per_magnetic_atom": -96}, {"order": "spins opposed in 3/4 of the Mn–Mn pairs at 3.29 Å and half at 4.66 Å", "energy_meV_per_magnetic_atom": -74}, {"order": "spins opposed in half of the Mn–Mn pairs at 3.29 Å and all at 4.66 Å", "energy_meV_per_magnetic_atom": -49}, {"order": "spins opposed in half of the Mn–Mn pairs at 3.29 Å and none at 4.66 Å", "energy_meV_per_magnetic_atom": -46}, {"order": "parallel spins", "energy_meV_per_magnetic_atom": 0}]}, "ground_state": {"method": "r²SCAN+U", "program": "dft", "energy_above_hull_meV_per_atom": 15}, "notes_on_the_results": {"notes": ["By their coarse meshes of k-points, the list's energies can be several meV off.", "Spins are opposed in all of the Mn–Mn pairs at 3.27 Å and in none at 4.67 Å. The spins form alternating (001) layers, 2.3 Å apart.", "This is the lowest state found from six collinear starts. The list's distances and energies, per Mn, are from rougher runs with fewer k-points, on the structure relaxed from parallel spins. With the two compared states relaxed and with the full k-points, this state lies 100 meV per Mn below parallel spins. The list leaves out further states, from −23 up. In the list, the state at 0 is a metal."]}}